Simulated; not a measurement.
{"formula": "Sm4Ge3S12", "space_group": "R3c", "property": "electric field gradients and quadrupole couplings", "method": {"name": "r²SCAN", "program": "our DFT code", "known_error": "In our tests on 74 crystals, 83 quadrupole couplings of various elements lay typically 10% from the measured ones, and within 25% four times in five, though small ones can be far off."}, "notes": ["The gradients are for atoms at rest. Vzz is the tensor's principal value of largest size. A coupling is the size of eQVzz/h, for the isotope's tabulated quadrupole moment Q (Stone, IAEA, INDC(NDS)-0833, 2021). A site's number counts its element's sites in the structure's order.", "Any hyperfine field from the 4f moments of Sm is left out.", "The remaining notes are on the crystal's structure and ground state.", "Sm is calculated as trivalent, with its 4f electrons held in the core, so their moment and levels are left out. Its PAW file is pslibrary's, regenerated with an added f projector that was set by agreement with VASP.", "Sm's empty 4f level may really lie below the conduction band, and narrow the gap.", "The gap in r²SCAN is usually too narrow, unless a real 4f level lies inside it."], "caution": "Some of these results are doubtful; see the notes after them.", "structure": {"cell": {"a": 19.312, "c": 7.896}, "sites": [["Sm", "6a", 0, 0, 0], ["Sm", "18b", 0.0064, 0.2345, 0.2154], ["Ge", "18b", 0.1467, 0.4678, 0.3299], ["S", "18b", 0.0633, 0.3927, 0.5317], ["S", "18b", 0.0884, 0.2023, 0.505], ["S", "18b", 0.1231, 0.0592, 0.2498], ["S", "18b", 0.1516, 0.3789, 0.1637]], "relaxed_in": "r²SCAN", "starting_structure": "a calculated one from the Materials Project"}, "values": {"sites": {"Sm1": {"Vzz_1e21_V_per_m2": null}, "Sm2": {"Vzz_1e21_V_per_m2": null}, "Ge": {"Vzz_1e21_V_per_m2": 4.84, "asymmetry": 0.73, "isotope": "73Ge", "quadrupole_coupling_size_MHz": 23.0, "highest_NQR_line_MHz": 3.65}, "S1": {"Vzz_1e21_V_per_m2": 15.4, "asymmetry": 0.35, "Vzz_axis": "towards a neighbouring Ge", "isotope": "33S", "quadrupole_coupling_size_MHz": 25.9, "highest_NQR_line_MHz": 13.2}, "S2": {"Vzz_1e21_V_per_m2": 13.8, "asymmetry": 0.36, "Vzz_axis": "towards a neighbouring Ge", "isotope": "33S", "quadrupole_coupling_size_MHz": 23.2, "highest_NQR_line_MHz": 11.9}, "S3": {"Vzz_1e21_V_per_m2": 11.6, "asymmetry": 0.18, "Vzz_axis": "towards a neighbouring Ge", "isotope": "33S", "quadrupole_coupling_size_MHz": 19.5, "highest_NQR_line_MHz": 9.82}, "S4": {"Vzz_1e21_V_per_m2": 12.7, "asymmetry": 0.24, "Vzz_axis": "towards a neighbouring Ge", "isotope": "33S", "quadrupole_coupling_size_MHz": 21.3, "highest_NQR_line_MHz": 10.8}}}, "ground_state": {"method": "r²SCAN", "program": "our DFT code", "energy_above_hull_meV_per_atom": 0, "magnetic_order_without_4f_moments": "none"}, "notes_on_the_results": {"notes": ["In 10²¹ V/m², Vzz comes out as −10.4 (asymmetry 0.00) at Sm1 and +13.2 (asymmetry 0.75) at Sm2. That isn't given as a value, since the 4f electrons are frozen as a round shell, which leaves out their own gradient.", "By Löwdin's projections, S1's p orbital along the axis of Vzz holds 1.29 electrons, and the two across it 1.69 each on average; S2's p orbital along the axis of Vzz holds 1.31 electrons, and the two across it 1.69 each on average; S4's p orbital along the axis of Vzz holds 1.31 electrons, and the two across it 1.67 each on average. These counts move charge from anions to cations, so they compare only between sites with like neighbours, and to about 0.03 electron. In our tests such counts followed large changes of a gradient, but not always those of about 10%."]}, "run_times": {"this_property": ["Our DFT code, r²SCAN single point with electric field gradients (38 atoms, 54 k-points): 24 s on 16 vCPUs (AMD EPYC).", "Our DFT code, r²SCAN single point (38 atoms, 54 k-points): 36 s on 16 vCPUs (AMD EPYC).", "Together these used 16 vCPU-minutes."]}}